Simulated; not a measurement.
{"formula": "RbURuO6", "space_group": "Imma", "property": "altermagnetism and spin splitting", "method": {"name": "r²SCAN", "program": "dft", "known_error": "Its classing of a given order agreed with a second analysis for all 137 antiferromagnets in our tests, and r²SCAN overstated the largest splitting by 40% in the one metal that we set against photoemission (Yang et al., arXiv:2405.12575)."}, "notes": ["These values belong to the calculated collinear order, which may well not be the real one, and another order would have others.", "The remaining notes are on the crystal's structure and ground state.", "The magnetic orders were compared without spin–orbit coupling, which is strong on Ru, and can change which is lowest.", "r²SCAN can choose the wrong magnetic order, or give one to a crystal that really has none."], "caution": "Some of these results are doubtful; see the notes after them.", "values": {"is_altermagnet": true, "largest_spin_moment_within_a_sphere_μB": 1.29, "wave_type": "d", "mean_splitting_in_the_top_1_eV_of_filled_states_eV": 0.029, "mean_splitting_in_the_bottom_1_eV_of_empty_states_eV": 0.035, "largest_splitting_in_those_filled_states_eV": 0.151, "is_clearly_below_other_sorts_of_order": false, "best_other_order_less_best_altermagnet_meV_per_magnetic_atom": -0.1}, "structure": {"cell": {"a": 7.229, "b": 7.818, "c": 10.518}, "sites": [["Rb", "4e", 0, 0.25, 0.5974], ["U", "4a", 0, 0, 0], ["Ru", "4c", 0.25, 0.25, 0.25], ["O", "4e", 0, 0.25, 0.2962], ["O", "4e", 0, 0.25, 0.9211], ["O", "16j", 0.2054, 0.0732, 0.1232]], "relaxed_in": "r²SCAN", "starting_structure": "a calculated one from the Alexandria database"}, "ground_state": {"method": "r²SCAN", "program": "dft", "energy_above_hull_meV_per_atom": 25, "magnetic_order": "antiferromagnetic"}, "notes_on_the_results": {"notes": ["In the calculated order, spins are opposed in all of the Ru–Ru pairs at 3.61 Å. The real crystal's pattern can be another.", "It is an altermagnet, of d-wave type. No translation or inversion takes one spin's atoms to the other's, but a twofold rotation does. So the two spins' bands are split, with a sign that changes across two surfaces through Γ. Of the orders that were searched, the best that isn't an altermagnet lies within 1 meV per Ru of it, which is too close to rank. That compares the best order of each sort on the structure and k-points of the search's rougher runs, and so leaves out what each gains by relaxing. An order that alternates from cell to cell is no altermagnet. For each of the 4 distinct ways to double the cell, the one that is most like this order was also run, with no atom moved from this order's own relaxed structure. The lowest of those, which alternates across the (011) planes, lies within 1 meV per Ru of it, which is too close to rank. The energy that is given for the best other order counts the lowest of the doubled cells too.", "The splittings leave out spin–orbit coupling, and are between each band and the same band of the other spin at its k-point. A mean splitting is over a mesh of 251 k-points that is skewed to keep off the planes where symmetry allows no splitting. The largest splitting found in the top 1 eV of the filled states is 0.15 eV, between −0.52 and −0.37 eV from the valence top, at the zone-boundary point k = (0.5, 0, 0.5). Bands are paired in order of energy, which understates a splitting where they cross. Here k is in the reciprocal axes of the conventional cell.", "The remaining notes are on the crystal's structure and ground state.", "Without a U, the gap in r²SCAN of a compound with moments on an open d shell can be several times too narrow."]}, "run_times": {"this_property": ["r²SCAN single point with band energies (18 atoms, 5×5×5 k-mesh, bands at 125 k-points, spin-polarised): 23 s on 16 vCPUs (Intel Xeon).", "r²SCAN single point, 5 runs (spin-polarised): from 15 s (18 atoms, 4×4×4 k-mesh) to 65 s (36 atoms, 32 k-points) on 16 vCPUs (Intel Xeon), summing to 3.5 min.", "Together these used 63 vCPU-minutes."]}}